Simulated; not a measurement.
{"formula": "Rb2TeO3", "space_group": "C2/m", "property": "surface energy and band edges", "of": {"face": "(0 0 1)", "termination": "half a plane of Rb, with Te at 1.16 Å beneath it as cut"}, "method": {"name": "r²SCAN on a slab", "program": "dft"}, "notes": ["The cut leaves half of one plane on each side, and a face that ends in a whole plane can have very different values.", "The cut breaks 10.7 Rb–Te (3.89 to 3.93 Å) and 8.0 Rb–O (2.87 to 2.99 Å) bonds per nm², for the two new faces together.", "The slab is bare and stoichiometric. A learned potential (PET-OMat) chose its cut and starting positions, from which r²SCAN relaxed it, with its middle held.", "The values leave out spin–orbit coupling.", "The remaining notes are on the crystal's structure and ground state.", "A real form can lie above another if it is made at high pressure or temperature. DFT can also misrank two forms, as r²SCAN puts rutile above anatase, and hcp Co above bcc.", "The gap in r²SCAN is typically 20 to 30% too narrow, by our tests."], "caution": "Some of these results are doubtful; see the notes after them.", "values": {"surface_energy_J_per_m2": null, "ionisation_energy_eV": null, "electron_affinity_eV": null}, "structure": {"cell": {"a": 11.636, "b": 6.448, "c": 7.506, "beta": 93.78}, "sites": [["Rb", "2a", 0, 0, 0], ["Rb", "2c", 0, 0, 0.5], ["Rb", "4i", 0.3187, 0, 0.3663], ["Te", "4i", 0.3353, 0, 0.8452], ["O", "4i", 0.1822, 0, 0.7594], ["O", "8j", 0.1095, 0.2775, 0.2812]], "relaxed_in": "r²SCAN", "starting_structure": "a calculated one from the Materials Project", "slab": {"atoms": 72, "thickness_A": 22.5, "surface_cell": {"a": 6.65, "b": 11.29, "gamma": 92.0}}}, "ground_state": {"method": "r²SCAN", "program": "dft", "energy_above_hull_meV_per_atom": 11, "magnetic_order": "none"}, "notes_on_the_results": {"notes": ["More than 3.5 Å below the face, neighbouring atoms move 0.9 Å against each other as the slab relaxes, so it may no longer be a piece of this crystal. So its figures are unreliable, and none is given as a value.", "The remaining notes are on the crystal's structure and ground state.", "The crystal lies 11 meV per atom above another structure of this formula, one built by analogy with a form of K₂TeO₃, in space group P-3."], "on_the_method": {"known_error": "None applies, since it gives no value."}}, "run_times": {"this_property": ["The learned potential PET-OMat, first guess at the structure, which DFT may not use (12 atoms): 11 s on 4 vCPUs (AMD EPYC).", "The learned potential PET-OMat, screening and relaxations of candidate slabs, 3 runs (at most 128 atoms): from 2.6 min (1 face) to 13 min (12 faces) on 16 vCPUs (AMD EPYC), summing to 19 min.", "r²SCAN relaxation in a fixed cell, 6 runs (cell with vacuum): from 21 s (36 atoms, 9 k-points, 6 steps) to 2.4 min (120 atoms, 4 k-points, 7 steps) on 16 vCPUs (AMD EPYC), summing to 6.0 min.", "r²SCAN single point, 8 runs: from 10 s (24 atoms, 36 k-points) to 84 s (120 atoms, 6 k-points, cell with vacuum) on 16 vCPUs, summing to 4.4 min.", "r²SCAN single point, 2 runs: 11 s (12 atoms, 60 k-points) and 21 s (24 atoms, 4 k-points, cell with vacuum) on 4 vCPUs.", "r²SCAN single point with band energies, 3 runs (cell with vacuum): from 32 s (36 atoms, 12 k-points, bands at 20 k-points) to 3.0 min (120 atoms, 6 k-points, bands at 14 k-points) on 16 vCPUs (AMD EPYC), summing to 4.8 min.", "r²SCAN single point with band energies, 2 runs (12 atoms, bands at 1 k-point): 7 s (18 k-points) and 10 s (36 k-points) on 4 vCPUs (Intel Xeon).", "HSE06 single point with band energies (12 atoms, 18 k-points, bands at 5 k-points): 51 s on 16 vCPUs (Intel Xeon).", "HSE06 single point (24 atoms, 4 k-points, cell with vacuum): 28 s on 16 vCPUs (AMD EPYC).", "Together these used 9.6 vCPU-hours.", "These runs were for 3 cuts of its faces together."]}}